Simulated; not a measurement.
{"formula": "NaSbTeS", "space_group": "R3m", "property": "refractive index and optical absorption", "method": {"name": "r²SCAN+rVV10 by independent particles, moved to HSE06's gap, without excitons, local fields, phonons or spin–orbit coupling", "program": "dft", "known_error": "In our tests on 54 crystals with direct gaps over 1.2 eV, it missed the refractive index measured below the gap by 3% on average, while Abbe numbers were about a quarter too high, and absorption near the edge was often only half the measured."}, "notes": ["The onsets share the error of HSE06's gap. In our tests on 150 semiconductors to which it gave 1 to 4 eV, HSE06 missed the measured gap by 0.3 eV on average, and was up to about 1 eV too narrow in ionic ones.", "Coordinates of k are in the reciprocal axes of the conventional cell.", "The remaining notes are on the crystal's structure and ground state.", "The gap in r²SCAN+rVV10 is typically 20 to 30% too narrow, by our tests.", "With spin–orbit coupling a gap in r²SCAN+rVV10 is usually too narrow, so it needn't be nearer the real one than the gap without."], "caution": "Some of these results are doubtful; see the notes after them.", "structure": {"cell": {"a": 4.162, "c": 21.269}, "sites": [["Na", "3a", 0, 0, 0], ["Sb", "3a", 0, 0, 0.4766], ["Te", "3a", 0, 0, 0.229], ["S", "3a", 0, 0, 0.7395]], "relaxed_in": "r²SCAN+rVV10", "starting_structure": "a calculated one from the Alexandria database"}, "values": {"refractive_index_at_long_wavelengths": 3.48, "electronic_permittivity": 12.1, "refractive_index_at_589_nm": 4.85, "refractive_index_at_589_nm_by_polarisation": {"across c": 5.21, "along c": 4.04}, "birefringence_at_long_wavelengths": 0.462, "birefringence_at_589_nm": 1.169, "abbe_number": null, "onset_of_direct_absorption_at_1_per_μm_eV": 1.96, "onset_above_band_gap_eV": 0.35, "onset_of_direct_absorption_at_10_per_μm_eV": 2.09, "direct_absorption_at_589_nm_per_μm": 11, "efficiency_of_an_ideal_solar_cell_0.5_μm_thick_by_direct_absorption_percent": 18.3}, "ground_state": {"method": "r²SCAN+rVV10", "program": "dft", "energy_above_hull_meV_per_atom": 41, "magnetic_order": "none"}, "notes_on_the_results": {"notes": ["Every transition is moved up by 0.30 eV, which makes the least direct gap 1.96 eV, as in HSE06. The band gap in HSE06 is 1.61 eV, and without phonons nothing is absorbed between the two.", "The transition across r²SCAN+rVV10's least direct gap, at a point near k = (0, 0.19, 0.45), is allowed: its Kane energy 2|p|²/m is 2.12 eV, as a mean over polarisations (2.9 across c and 0.47 along c).", "The polarisations' onsets lie close together: their spread, from where one reaches 1 per μm to where all do, is 0.03 eV.", "Up to 9 eV, the mean ε₂, smoothed by 0.1 eV, has peaks of 25 at 3.2 eV and 4.1 at 8.0 eV.", "Light of 589 nm lies above the direct gap, so the index there is the real part of a complex one, which we haven't tested and which can change fast with the wavelength. The mean index rises by 0.7398 from 656 to 486 nm, for an Abbe number of 5.2, which doesn't count, since the crystal absorbs at or near those wavelengths.", "Sunlight (AM1.5G) offers 25.3 mA/cm² above the band gap of 1.61 eV, of which a film 500 nm thick on a mirror, with no reflection at its front, absorbs 15.4 by direct transitions. With only the radiative loss of a perfect absorber with that gap, a film's efficiency would be 18.3%. With so indirect a gap a real film also absorbs with a phonon's help, as silicon does, and could be far more efficient.", "Spin–orbit coupling, which is left out, narrows the least direct gap by 0.23 eV, and may move the onsets by as much."]}, "run_times": {"this_property": ["HSE06 single point with band energies (4 atoms, 196 k-points, bands at 4 k-points): 16 s on 16 vCPUs (AMD EPYC).", "r²SCAN+rVV10 single point with independent-particle optics (4 atoms, 196 k-points, 43 bands, k·p interpolation between the k-points): 28 s on 4 vCPUs (Intel Xeon).", "r²SCAN+rVV10 single point with independent-particle optics (4 atoms, 196 k-points, 1 k-point for the optics, 8 empty bands): 23 s on 4 vCPUs (Intel Xeon).", "Together these used 7.7 vCPU-minutes."]}}